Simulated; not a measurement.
{"formula": "K2(H6TeO6)(SeO4)", "space_group": "C2/c", "property": "Bader charges", "method": {"name": "r²SCAN, with Bader's analysis of the density", "program": "our DFT code", "known_error": "In our tests on over 100 crystals, our DFT code's and VASP's mean charges of an element differed by 0.01 e in the median, and by about 0.3 e at most, in perchlorates, where our DFT code's match a calculation with all the electrons."}, "notes": ["Sites are numbered by element in the order of the structure's list, and are given only where an element's atoms differ by 0.05 e or more.", "A Bader charge is not an oxidation state: in a salt it's usually smaller, and in an alloy it also counts how the atoms share the space.", "Our own script averages the atoms' charges, and gives any maximum of the density on a bond between two like atoms of a non-metal or metalloid to those atoms.", "The values leave out spin–orbit coupling.", "The remaining notes are on the crystal's structure and ground state.", "The gap in r²SCAN is typically 20 to 30% too narrow, by our tests."], "values": {"mean_charges_e": {"K": 0.9, "H": 0.63, "Te": 3.48, "Se": 2.95, "O": -1.2}, "charges_of_unlike_sites_e": {"O1": -1.15, "O2": -1.25, "O3": -1.14, "O4": -1.24, "O5": -1.24}, "mean_basin_volumes_Å3": {"K": 20.7, "H": 1.6, "Te": 8.4, "Se": 8.6, "O": 17.5}}, "structure": {"cell": {"a": 11.575, "b": 6.424, "c": 13.758, "beta": 106}, "sites": [["K", "8f", 0.1512, 0.196, 0.6395], ["H", "8f", 0.0952, 0.4823, 0.4326], ["H", "8f", 0.1059, 0.0152, 0.8926], ["H", "8f", 0.1616, 0.3007, 0.1399], ["Te", "4c", 0.25, 0.25, 0], ["Se", "4e", 0, 0.2876, 0.25], ["O", "8f", 0.034, 0.4342, 0.1629], ["O", "8f", 0.0982, 0.1114, 0.9473], ["O", "8f", 0.1175, 0.1405, 0.3], ["O", "8f", 0.1713, 0.4834, 0.4873], ["O", "8f", 0.2325, 0.2207, 0.1352]], "relaxed_in": "r²SCAN", "starting_structure": "a measured one from the Crystallography Open Database"}, "ground_state": {"method": "r²SCAN", "program": "our DFT code", "energy_above_hull_meV_per_atom": 0, "magnetic_order": "none"}, "run_times": {"this_property": ["Our DFT code, r²SCAN single point with Bader charges (40 atoms, 100 k-points): 24 s on 16 vCPUs (AMD EPYC)."]}}